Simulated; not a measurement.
{"formula": "TiCuGa", "space_group": "P6_3/mmc", "property": "magnetic moments under pressure", "method": {"name": "r²SCAN, from cells of slightly less and more volume with the shape and atoms relaxed, at 0 K", "program": "dft", "known_error": "In our tests of r²SCAN on three strongly magnetic metals, the net moment's fall with pressure was within 12% of the measured one in two of them, but three times too small in YFe₂, and in 29 crystals whose d ln m/d ln V was 1 or more, another meta-GGA found no magnetic order in half, and typically differed by a factor of two in the rest."}, "notes": ["The remaining notes are on the crystal's structure and ground state.", "r²SCAN can give a metal moments that are too large, or that the real one lacks, and can choose the wrong order."], "structure": {"cell": {"a": 4.159, "c": 5.748}, "sites": [["Ti", "2a", 0, 0, 0], ["Cu", "2c", "1/3", "2/3", 0.25], ["Ga", "2d", "1/3", "2/3", 0.75]], "relaxed_in": "r²SCAN", "starting_structure": "a calculated one from the Alexandria database"}, "values": {"log_moment_slope_with_log_volume": 2.13, "hydrostatic_bulk_modulus_GPa": 133}, "ground_state": {"method": "r²SCAN", "program": "dft", "energy_above_hull_meV_per_atom": 0, "magnetic_order": "antiferromagnetic"}, "notes_on_the_results": {"notes": ["With 2% less and more volume (steps of 0.02 in ln V), and the shape and atoms relaxed, in the same magnetic order, the pressure changes by +2.77 and −2.54 GPa, which is a bulk modulus of 133 GPa. Each 1% of volume changes a by 0.27% and c by 0.47%.", "The integral of the spin density's size, which is 0.26 μB per atom, changes by −4.23% when squeezed and by +4.27% when stretched, so d ln m/d ln V is 2.13."]}, "run_times": {"this_property": ["r²SCAN relaxation in a fixed cell, 6 runs (12 atoms, 540 k-points, spin-polarised): from 17 s (1 step) to 30 s (3 steps) on 16 vCPUs (AMD EPYC), summing to 2.3 min."]}}